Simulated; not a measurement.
{"formula": "BaFeRuO6", "space_group": "P312", "property": "relaxed structure and formation energy", "method": {"name": "r²SCAN+U (U = 2.5 eV on Fe)", "program": "dft", "known_error": "On oxides and halides with a U in our tests, it missed measured formation enthalpies by 0.03 eV per atom and volumes by 1% on average. Its competing phases and elements may have used one too. Put on one zero, their energies agreed within 0.13 meV per atom in nine of ten, but about one magnetic run in fifty ended in another state."}, "notes": ["A learned potential took the relaxation's first steps, and DFT finished it. No distortion of lower symmetry was looked for, except any that an order of spins or orbitals brings, so the crystal may be unstable against one.", "The hull is built from a list of measured and predicted phases of these elements, in the same method. Most of those were relaxed by a learned potential and then loosely by DFT, which in a few left the potential's cell as it was.", "The energies of the metals with a U, and of O₂, F₂ and Cl₂, each have a shift that is fitted to measured formation enthalpies.", "The formation energy is relative to bcc Ba, Fe's fitted energy, hcp Ru and O₂'s fitted energy.", "The calculation leaves out spin–orbit coupling, which is strong on Ru, and can change or remove the moments, and with them the order and any gap.", "r²SCAN+U can choose the wrong magnetic order, or give one to a crystal that really has none."], "caution": "Some of these results are doubtful; see the notes after them.", "structure": {"cell": {"a": 5.241, "c": 5.524}, "sites": [["Ba", "1a", 0, 0, 0], ["Fe", "1d", "1/3", "2/3", 0.5], ["Ru", "1f", "2/3", "1/3", 0.5], ["O", "6l", 0.4208, 0.0145, 0.7011]], "relaxed_in": "r²SCAN+U (U = 2.5 eV on Fe)", "before_relaxation": {"source": "a calculated one from the Alexandria database", "space_group": "P312", "cell": {"a": 5.297, "c": 5.68}, "sites": [["Ba", "1a", 0, 0, 0], ["Fe", "1d", "1/3", "2/3", 0.5], ["Ru", "1f", "2/3", "1/3", 0.5], ["O", "6l", 0.4047, 0.0144, 0.6941]]}}, "values": {"formation_energy_eV_per_atom": -1.651, "energy_above_hull_meV_per_atom": 96, "band_gap_eV": 0.0, "states_at_fermi_level_per_eV_per_atom": 0.15, "unenhanced_sommerfeld_coefficient_mJ_per_K2_per_mol_of_atoms": 0.36, "density_g_per_cm3": 4.93, "volume_Å3_per_atom": 14.6, "magnetic_order": "antiferromagnetic", "kind_of_order_is_decided_in_this_method": false, "net_moment_μB_per_formula_unit": 0.0, "dimensions_of_bonding": 3, "is_polar": false, "nearest_neighbours_Å": {"Ru–O": 1.88, "Fe–O": 1.98, "Ba–O": 2.73}, "neighbours": {"Ba": "6 O at 2.73 Å [BaO₆ octahedron, angles 87 to 95°; 6 more O at 3.49 Å]", "Fe": "6 O at 1.98 Å", "Ru": "6 O at 1.88 Å", "O": "1 Ru at 1.88 Å, 1 Fe at 1.98 Å (Ru–O–Fe 103°) and 1 Ba at 2.73 Å"}, "shortest_distances_of_other_pairs_Å": {"Fe–Ru": 3.03}, "lowest_mixture_of_other_formulas": [{"formula": "BaRuO4", "space_group": "P2_1/c", "share_of_atoms": 0.667, "formation_energy_eV_per_atom": -1.91, "structure_is_from": "Alexandria"}, {"formula": "Fe2O3", "space_group": "R-3c", "share_of_atoms": 0.278, "formation_energy_eV_per_atom": -1.703, "structure_is_from": "the Materials Project"}, {"formula": "O2", "share_of_atoms": 0.056}], "energy_above_that_mixture_meV_per_atom": 96}, "notes_on_the_results": {"notes": ["The states at the Fermi level are averaged over about 0.1 eV. Its bands overlap so little that this average may be what gives it most of them, so they and the Sommerfeld coefficient are only rough.", "Through its 6 O, Ba shares corners with 6 Fe and 6 Ru. Through its 6 O, Fe shares edges with 3 Ru, and corners with 6 Ba. Through its 6 O, Ru shares edges with 3 Fe, and corners with 6 Ba.", "Another structure of this formula, one from Alexandria in space group P312 too, with much the same sites but 3% smaller in volume, lies 23 meV per atom below the crystal. That structure has a formation energy of −1.674 eV per atom and 14.2 Å³ per atom, and is listed with 9 atoms in its primitive cell. On its own mesh of k-points, that structure's gap is 0.5 eV in r²SCAN+U (a full calculation may find another magnetic order, and a gap that differs by about 1 eV).", "The magnetic order is undecided, since the lowest states are too close to rank with confidence.", "The Ru ions lie on a symmetry axis and, by a rough count from the net moment, may have their d level partly filled, and no run started from a Jahn–Teller distortion that alternates from ion to ion. So r²SCAN+U could have missed a gap that needs such a distortion, or an order of the orbitals or charges.", "Occupations of the d shells' natural orbitals, out of 1 for each spin, with U = 2.5 eV on Fe: Fe, majority 0.99 × 3, 0.97 × 2 and minority 0.27 × 2, 0.11 × 2, 0.08.", "The electrons with a U may settle in several states, and this is the lowest that a search found in this cell.", "Any gap is under 0.05 eV, as the valence and conduction bands touch or nearly do. They are at most 0.04 eV apart.", "The crystal comes out as a metal with its U, which suits insulators: a U favours moments, and an order of charges or orbitals that would open a gap can be missed."]}, "run_times": {"relaxation_and_ground_state": ["The learned potential PET-OMat, first guess at the structure, which DFT may not use (9 atoms): 7 s on 4 vCPUs (Intel Xeon).", "r²SCAN+U single point, 14 runs: from 11 s (9 atoms, 81 k-points, spin-polarised) to 22 s (9 atoms, 288 k-points, spin-polarised, light settings) on 4 vCPUs (AMD EPYC), summing to 3.9 min.", "r²SCAN+U single point, 9 runs (spin-polarised): from 9 s (18 atoms, 147 k-points, light settings) to 22 s (18 atoms, 500 k-points) on 16 vCPUs (AMD EPYC), summing to 2.4 min.", "r²SCAN+U search for the lowest filling of the orbitals, 3 runs (spin-polarised, light settings): from 12 s to 1.9 min (both of those: 9 atoms, 3×3×3 k-mesh) on 4 vCPUs (AMD EPYC), summing to 2.3 min.", "r²SCAN+U relaxation, 5 runs: from 14 s (9 atoms, 7×7×7 k-mesh, 7 steps) to 22 s (18 atoms, 196 k-points, spin-polarised, 6 steps) on 16 vCPUs (AMD EPYC), summing to 92 s.", "r²SCAN+U single point with band energies, 3 runs (18 atoms, 500 k-points, spin-polarised): from 22 s (bands at 12 k-points) to 53 s (bands at 127 k-points) on 16 vCPUs (AMD EPYC), summing to 1.8 min.", "Together these used 1.9 vCPU-hours."]}}